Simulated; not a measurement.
{"material": "Cu₃Au(111) on V-ended V₂AlC(0001) (211 MAX structure)", "family": "metal films on conducting carbides and nitrides", "design": {"metal": "Cu3Au(111)", "substrate": "V2AlC(0001):V"}, "interface": "Cu₃Au(111) on V-ended V₂AlC(0001) (211 MAX structure)", "metal_structure": "L1₂", "model": "A clean film on a clean face, at 0 K. It is strained to a common cell with at least six of its atoms to a layer, and never to a smaller one or a multiple of that, even where the two lattices match, so it usually meets the face at many different sites. The work of adhesion is the work to part them, or twice the metal's surface energy if that is less. The contact angle follows from it by the Young–Dupré equation.", "method": "r²SCAN+rVV10 with PAW at 450 eV, in the DFT code. The learned potential PET-MAD searched for the face's reconstruction and the film's placing, and DFT relaxed the lowest that it found, with the ceramic's lower half held and the film's outer layers rigid. There is no dipole correction. Each material's crystal and surface energy, and an insulator's band edges, were calculated once beforehand, and aren't among this design's timed runs.", "check_against_measurements": {"summary": "The work of adhesion was compared with published wetting, mostly read at second hand (Samsonov 1980, Xiao 1996, Nicholas 1998, Frage 2002, and others). Nearly all is of liquid drops, whose works were divided by 0.78, the median ratio of the liquids' measured tensions to the calculated surface energies. Only six pairs on these crystals were scored, too few for a verdict. Changes between Ag, Cu, Co and Ni on TiN were 0.89 J/m² off, against 1.68 for predicting none. The one change of substrate was 2.7 J/m² off, against a single doubtful angle for Co on ZrN, so the least change is supported only for a change of metal. On TiN and TiC, Ag, Cu, Co and Sn came out 0.5 to 1.2 J/m² too high. Pairs that reacted in the laboratory or were disputed were left out, though some are allowed here, such as Co on TiC. The angle was not scored, and the height is unchecked. Those six are all on the rock salt structure. Two that were found later, Cu on Mo₂C and Ag on Ti₂SnC, were missed by 0.1 and 0.2 J/m². The second was calculated to wet fully, so its value is just twice silver's surface energy. The other structures are unchecked, as are films of Sb, Bi and compounds.", "properties": {"work of adhesion": {"bar": "missed, with an error in a change of 1.30 J/m² where at most 0.45 was allowed, on 4 independent changes where 8 were needed", "least_change_taken_as_resolved": "1.5 J/m²"}}}, "warnings": ["This face's ending names its highest atoms, or an ionic crystal's highest cation, which needn't make up its whole outer plane.", "The film is perfectly ordered, and none of its elements is let gather at a face. Its contact angle is only formal."], "work_of_adhesion_J_per_m2": 3.26, "work_to_part_J_per_m2": 4.01, "work_to_part_before_sides_relax_J_per_m2": 4.21, "work_to_part_by_PET_MAD_J_per_m2": 3.71, "given_back_as_sides_relax_J_per_m2": {"film": 0.15, "ceramic": 0.06}, "contact_angle_degrees": 0, "metal_surface_energy_J_per_m2": 1.63, "ceramic_surface_energy_mean_of_both_faces_J_per_m2": 2.72, "first_layer_above_highest_ceramic_atom_angstrom": 2.21, "first_layer_to_nearest_ceramic_atom": {"Au–Al": {"least_angstrom": 6.74, "mean_angstrom": 6.75, "film_atoms": 4, "film_atoms_near_the_least": 4, "near_means_within_angstrom": 0.35}, "Au–V": {"least_angstrom": 2.54, "mean_angstrom": 2.59, "film_atoms": 4, "film_atoms_near_the_least": 4, "near_means_within_angstrom": 0.35}, "Au–C": {"least_angstrom": 3.38, "mean_angstrom": 3.48, "film_atoms": 4, "film_atoms_near_the_least": 4, "near_means_within_angstrom": 0.35}, "Cu–Al": {"least_angstrom": 6.68, "mean_angstrom": 6.74, "film_atoms": 12, "film_atoms_near_the_least": 12, "near_means_within_angstrom": 0.35}, "Cu–V": {"least_angstrom": 2.44, "mean_angstrom": 2.55, "film_atoms": 12, "film_atoms_near_the_least": 12, "near_means_within_angstrom": 0.35}, "Cu–C": {"least_angstrom": 3.31, "mean_angstrom": 3.49, "film_atoms": 12, "film_atoms_near_the_least": 11, "near_means_within_angstrom": 0.35}}, "in_the_top_angstrom_of_a_cell_of_the_bare_face": "1 V", "area_angstrom2": 93.4, "film_principal_strains": [-0.012, -0.012], "angle_as_laid_between_film_shortest_in_plane_bond_and_face_shortest_repeat_degrees": 13.9, "k_mesh": [3, 3, 1], "crystals": ["V₂AlC is indexed in P63/mmc, with a = 2.880 Å, c = 13.098 Å, as DFT relaxed it. It started from the Materials Project's entry mp-1025497, which PET-MAD relaxed first.", "Cu₃Au is indexed in Pm-3m, with a = 3.716 Å, as DFT relaxed it. It started from the Crystallography Open Database's entry 9013496, which PET-MAD relaxed first."], "structure_relaxed_by_PET_MAD": {"cell_angstrom": [[-7.2, -7.482, 0.0], [2.88, -9.977, 0.0], [0.0, 0.0, 30.824]], "elements": ["Al", "Al", "Al", "Al", "Al", "Al", "Al", "Al", "Al", "Al", "Al", "Al", "Al", "V", "V", "V", "V", "V", "V", "V", "V", "V", "V", "V", "V", "V", "C", "C", "C", "C", "C", "C", "C", "C", "C", "C", "C", "C", "C", "V", "V", "V", "V", "V", "V", "V", "V", "V", "V", "V", "V", "V", "Al", "Al", "Al", "Al", "Al", "Al", "Al", "Al", "Al", "Al", "Al", "Al", "Al", "V", "V", "V", "V", "V", "V", "V", "V", "V", "V", "V", "V", "V", "C", "C", "C", "C", "C", "C", "C", "C", "C", "C", "C", "C", "C", "V", "V", "V", "V", "V", "V", "V", "V", "V", "V", "V", "V", "V", "Cu", "Cu", "Cu", "Cu", "Cu", "Cu", "Cu", "Cu", "Cu", "Cu", "Cu", "Cu", "Au", "Au", "Au", "Au", "Cu", "Cu", "Cu", "Cu", "Cu", "Cu", "Cu", "Cu", "Cu", "Cu", "Cu", "Cu", "Au", "Au", "Au", "Au", "Cu", "Cu", "Cu", "Cu", "Cu", "Cu", "Cu", "Cu", "Cu", "Cu", "Cu", "Cu", "Au", "Au", "Au", "Au", "Cu", "Cu", "Cu", "Cu", "Cu", "Cu", "Cu", "Cu", "Cu", "Cu", "Cu", "Cu", "Au", "Au", "Au", "Au"], "positions_angstrom": [[-2.879, -13.303, 5.5], [-4.319, -10.809, 5.5], [-5.759, -8.315, 5.5], [-1.439, -10.809, 5.5], [-2.879, -8.315, 5.5], [-4.319, -5.821, 5.5], [0.001, -8.315, 5.5], [-1.439, -5.821, 5.5], [-2.879, -3.327, 5.5], [1.441, -5.821, 5.5], [0.001, -3.327, 5.5], [1.441, -10.809, 5.5], [-4.319, -15.797, 5.5], [-1.44, -14.133, 7.651], [-2.88, -11.639, 7.651], [-4.32, -9.145, 7.651], [-0.0, -11.639, 7.651], [-1.44, -9.145, 7.651], [-2.88, -6.651, 7.651], [1.44, -9.145, 7.651], [-0.0, -6.651, 7.651], [-1.44, -4.157, 7.651], [-4.32, -14.133, 7.651], [-5.76, -11.639, 7.651], [-0.0, -1.663, 7.651], [-5.76, -6.651, 7.651], [-2.88, -14.965, 8.779], [-4.32, -12.471, 8.779], [-5.76, -9.977, 8.779], [-1.44, -12.471, 8.779], [-2.88, -9.977, 8.779], [-4.32, -7.482, 8.779], [-0.0, -9.977, 8.779], [-1.44, -7.482, 8.779], [-2.88, -4.988, 8.779], [1.44, -7.482, 8.779], [-0.0, -4.988, 8.779], [-1.44, -2.494, 8.779], [-0.0, -0.0, 8.779], [-2.88, -13.302, 9.905], [-4.32, -10.808, 9.905], [-5.76, -8.314, 9.905], [-1.44, -10.808, 9.905], [-2.88, -8.314, 9.905], [-4.32, -5.82, 9.905], [0.0, -8.314, 9.905], [-1.44, -5.82, 9.905], [-2.88, -3.326, 9.905], [1.44, -5.82, 9.905], [0.0, -3.326, 9.905], [1.44, -10.808, 9.905], [-4.32, -15.796, 9.905], [-1.443, -14.136, 12.075], [-2.883, -11.644, 12.071], [-4.327, -9.138, 12.077], [0.01, -11.638, 12.074], [-1.445, -9.141, 12.072], [-2.888, -6.643, 12.077], [1.44, -9.148, 12.081], [-0.007, -6.655, 12.076], [-1.436, -4.157, 12.075], [-4.327, -14.146, 12.078], [-5.761, -11.646, 12.073], [0.007, -1.66, 12.081], [-5.766, -6.65, 12.085], [-2.893, -13.325, 14.253], [-4.328, -10.809, 14.246], [-5.761, -8.296, 14.289], [-1.43, -10.809, 14.239], [-2.89, -8.292, 14.253], [-4.335, -5.812, 14.272], [-0.005, -8.32, 14.259], [-1.444, -5.817, 14.253], [-2.871, -3.331, 14.246], [1.429, -5.84, 14.253], [0.018, -3.328, 14.254], [1.472, -10.806, 14.274], [-4.328, -15.819, 14.291], [-2.904, -14.948, 15.431], [-4.324, -12.463, 15.367], [-5.726, -9.973, 15.406], [-1.455, -12.471, 15.345], [-2.863, -9.983, 15.339], [-4.321, -7.459, 15.432], [-0.008, -10.002, 15.38], [-1.446, -7.486, 15.39], [-2.891, -4.971, 15.398], [1.416, -7.516, 15.417], [0.005, -4.993, 15.394], [-1.424, -2.499, 15.384], [2.889, -9.99, 15.483], [-1.448, -14.084, 16.513], [-2.879, -11.631, 16.488], [-4.228, -9.142, 16.487], [-0.015, -11.693, 16.482], [-1.453, -9.159, 16.505], [-2.86, -6.621, 16.505], [1.383, -9.201, 16.526], [-0.015, -6.654, 16.509], [-1.432, -4.152, 16.492], [-4.4, -14.092, 16.494], [-5.75, -11.647, 16.511], [0.03, -1.735, 16.524], [-5.749, -6.602, 16.544], [-6.586, -20.555, 18.69], [-4.955, -25.484, 18.727], [-10.073, -24.423, 18.982], [-8.607, -29.344, 18.724], [-4.178, -21.155, 18.718], [-2.476, -26.016, 18.871], [-7.608, -25.142, 18.736], [-6.088, -29.89, 18.71], [-4.847, -18.59, 18.85], [-3.146, -23.603, 18.698], [-8.241, -22.72, 18.758], [-6.958, -27.516, 18.719], [-5.77, -23.126, 18.724], [-4.4, -27.916, 18.77], [-9.566, -26.912, 18.8], [-7.726, -31.833, 18.821], [-7.204, -23.53, 20.977], [-5.795, -28.5, 20.961], [-3.688, -19.755, 21.016], [-2.14, -24.69, 21.009], [-4.69, -24.111, 20.962], [-6.208, -19.12, 20.979], [-8.315, -27.859, 20.964], [-9.732, -22.892, 21.047], [-5.455, -21.643, 20.954], [-3.979, -26.59, 20.997], [-9.021, -25.438, 21.029], [-7.587, -30.334, 20.98], [-6.482, -26.011, 20.954], [-7.958, -21.029, 20.939], [-2.921, -22.221, 20.949], [-4.372, -17.252, 21.061], [-4.355, -22.667, 23.178], [-2.915, -27.655, 23.178], [-7.954, -26.408, 23.178], [-6.514, -31.396, 23.178], [-6.875, -22.043, 23.178], [-5.435, -27.032, 23.178], [-10.474, -25.785, 23.178], [-9.035, -30.773, 23.178], [-6.155, -24.538, 23.178], [-4.715, -29.526, 23.178], [-9.755, -28.279, 23.178], [-8.315, -33.267, 23.178], [-5.075, -20.173, 23.178], [-3.635, -25.161, 23.178], [-8.675, -23.914, 23.178], [-7.235, -28.902, 23.178], [-6.515, -20.588, 25.324], [-5.075, -25.577, 25.324], [-10.114, -24.33, 25.324], [-8.674, -29.318, 25.324], [-3.995, -21.212, 25.324], [-2.555, -26.2, 25.324], [-7.595, -24.953, 25.324], [-6.155, -29.942, 25.324], [-4.715, -18.718, 25.324], [-3.275, -23.706, 25.324], [-8.315, -22.459, 25.324], [-6.875, -27.447, 25.324], [-5.795, -23.083, 25.324], [-4.355, -28.071, 25.324], [-9.395, -26.824, 25.324], [-7.955, -31.812, 25.324]]}, "structure_relaxed_by_DFT": {"cell_angstrom": [[-7.2, -7.482, 0.0], [2.88, -9.977, 0.0], [0.0, 0.0, 30.824]], "elements": ["Al", "Al", "Al", "Al", "Al", "Al", "Al", "Al", "Al", "Al", "Al", "Al", "Al", "V", "V", "V", "V", "V", "V", "V", "V", "V", "V", "V", "V", "V", "C", "C", "C", "C", "C", "C", "C", "C", "C", "C", "C", "C", "C", "V", "V", "V", "V", "V", "V", "V", "V", "V", "V", "V", "V", "V", "Al", "Al", "Al", "Al", "Al", "Al", "Al", "Al", "Al", "Al", "Al", "Al", "Al", "V", "V", "V", "V", "V", "V", "V", "V", "V", "V", "V", "V", "V", "C", "C", "C", "C", "C", "C", "C", "C", "C", "C", "C", "C", "C", "V", "V", "V", "V", "V", "V", "V", "V", "V", "V", "V", "V", "V", "Cu", "Cu", "Cu", "Cu", "Cu", "Cu", "Cu", "Cu", "Cu", "Cu", "Cu", "Cu", "Au", "Au", "Au", "Au", "Cu", "Cu", "Cu", "Cu", "Cu", "Cu", "Cu", "Cu", "Cu", "Cu", "Cu", "Cu", "Au", "Au", "Au", "Au", "Cu", "Cu", "Cu", "Cu", "Cu", "Cu", "Cu", "Cu", "Cu", "Cu", "Cu", "Cu", "Au", "Au", "Au", "Au", "Cu", "Cu", "Cu", "Cu", "Cu", "Cu", "Cu", "Cu", "Cu", "Cu", "Cu", "Cu", "Au", "Au", "Au", "Au"], "positions_angstrom": [[-2.879, -13.303, 5.5], [-4.319, -10.809, 5.5], [-5.759, -8.315, 5.5], [-1.439, -10.809, 5.5], [-2.879, -8.315, 5.5], [-4.319, -5.821, 5.5], [0.001, -8.315, 5.5], [-1.439, -5.821, 5.5], [-2.879, -3.327, 5.5], [1.441, -5.821, 5.5], [0.001, -3.327, 5.5], [1.441, -10.809, 5.5], [-4.319, -15.797, 5.5], [-1.44, -14.133, 7.651], [-2.88, -11.639, 7.651], [-4.32, -9.145, 7.651], [-0.0, -11.639, 7.651], [-1.44, -9.145, 7.651], [-2.88, -6.651, 7.651], [1.44, -9.145, 7.651], [-0.0, -6.651, 7.651], [-1.44, -4.157, 7.651], [-4.32, -14.133, 7.651], [-5.76, -11.639, 7.651], [-0.0, -1.663, 7.651], [-5.76, -6.651, 7.651], [-2.88, -14.965, 8.779], [-4.32, -12.471, 8.779], [-5.76, -9.977, 8.779], [-1.44, -12.471, 8.779], [-2.88, -9.977, 8.779], [-4.32, -7.482, 8.779], [-0.0, -9.977, 8.779], [-1.44, -7.482, 8.779], [-2.88, -4.988, 8.779], [1.44, -7.482, 8.779], [-0.0, -4.988, 8.779], [-1.44, -2.494, 8.779], [-0.0, -0.0, 8.779], [-2.88, -13.302, 9.905], [-4.32, -10.808, 9.905], [-5.76, -8.314, 9.905], [-1.44, -10.808, 9.905], [-2.88, -8.314, 9.905], [-4.32, -5.82, 9.905], [0.0, -8.314, 9.905], [-1.44, -5.82, 9.905], [-2.88, -3.326, 9.905], [1.44, -5.82, 9.905], [0.0, -3.326, 9.905], [1.44, -10.808, 9.905], [-4.32, -15.796, 9.905], [-1.442, -14.133, 12.057], [-2.882, -11.643, 12.053], [-4.329, -9.138, 12.06], [0.01, -11.635, 12.056], [-1.445, -9.141, 12.053], [-2.888, -6.641, 12.058], [1.443, -9.146, 12.062], [-0.006, -6.654, 12.056], [-1.434, -4.155, 12.056], [-4.324, -14.145, 12.061], [-5.76, -11.644, 12.054], [0.007, -1.657, 12.062], [-5.765, -6.65, 12.066], [-2.891, -13.308, 14.222], [-4.326, -10.806, 14.213], [-5.765, -8.297, 14.247], [-1.438, -10.808, 14.209], [-2.885, -8.295, 14.212], [-4.333, -5.805, 14.231], [-0.011, -8.32, 14.219], [-1.445, -5.814, 14.221], [-2.878, -3.327, 14.209], [1.427, -5.824, 14.214], [0.014, -3.325, 14.217], [1.459, -10.806, 14.232], [-4.33, -15.812, 14.243], [-2.902, -14.943, 15.376], [-4.325, -12.463, 15.338], [-5.731, -9.972, 15.36], [-1.454, -12.466, 15.324], [-2.866, -9.98, 15.313], [-4.328, -7.458, 15.374], [-0.012, -9.995, 15.344], [-1.452, -7.485, 15.35], [-2.892, -4.966, 15.354], [1.415, -7.51, 15.355], [0.006, -4.988, 15.355], [-1.425, -2.492, 15.34], [2.882, -9.982, 15.425], [-1.448, -14.094, 16.466], [-2.887, -11.627, 16.435], [-4.241, -9.129, 16.424], [-0.009, -11.693, 16.421], [-1.448, -9.148, 16.452], [-2.871, -6.619, 16.44], [1.387, -9.181, 16.467], [-0.014, -6.657, 16.439], [-1.434, -4.148, 16.43], [-4.402, -14.102, 16.429], [-5.754, -11.636, 16.461], [0.024, -1.724, 16.463], [-5.751, -6.596, 16.479], [-6.599, -20.558, 18.616], [-4.912, -25.477, 18.659], [-10.074, -24.434, 18.887], [-8.605, -29.356, 18.65], [-4.2, -21.144, 18.64], [-2.441, -26.026, 18.797], [-7.603, -25.169, 18.643], [-6.076, -29.884, 18.617], [-4.852, -18.604, 18.779], [-3.127, -23.612, 18.608], [-8.238, -22.758, 18.681], [-6.961, -27.52, 18.624], [-5.768, -23.135, 18.649], [-4.395, -27.908, 18.693], [-9.576, -26.93, 18.726], [-7.696, -31.831, 18.734], [-7.203, -23.535, 20.887], [-5.795, -28.502, 20.861], [-3.686, -19.758, 20.928], [-2.147, -24.691, 20.901], [-4.69, -24.11, 20.874], [-6.205, -19.133, 20.879], [-8.312, -27.864, 20.864], [-9.736, -22.899, 20.951], [-5.461, -21.646, 20.868], [-3.98, -26.594, 20.91], [-9.019, -25.434, 20.923], [-7.59, -30.338, 20.882], [-6.482, -26.014, 20.843], [-7.966, -21.036, 20.832], [-2.926, -22.221, 20.841], [-4.372, -17.257, 20.96], [-4.355, -22.668, 23.052], [-2.915, -27.656, 23.052], [-7.955, -26.409, 23.052], [-6.515, -31.398, 23.052], [-6.875, -22.044, 23.052], [-5.435, -27.033, 23.052], [-10.475, -25.786, 23.052], [-9.035, -30.774, 23.052], [-6.155, -24.539, 23.052], [-4.715, -29.527, 23.052], [-9.755, -28.28, 23.052], [-8.315, -33.268, 23.052], [-5.075, -20.174, 23.052], [-3.635, -25.162, 23.052], [-8.675, -23.915, 23.052], [-7.235, -28.903, 23.052], [-6.515, -20.59, 25.197], [-5.075, -25.578, 25.197], [-10.115, -24.331, 25.197], [-8.675, -29.319, 25.197], [-3.995, -21.213, 25.197], [-2.555, -26.201, 25.197], [-7.595, -24.954, 25.197], [-6.155, -29.943, 25.197], [-4.715, -18.719, 25.197], [-3.275, -23.707, 25.197], [-8.315, -22.46, 25.197], [-6.875, -27.448, 25.197], [-5.795, -23.084, 25.197], [-4.355, -28.072, 25.197], [-9.395, -26.825, 25.197], [-7.955, -31.813, 25.197]]}, "work_of_adhesion_is_capped": "The calculated work to part is larger than the metal's own work of cohesion, so the work of adhesion is the latter. The work to part is the interface's, and a margin of under about 0.1 J/m² doesn't settle which would break first.", "run_times": ["search of a film's placings with PET-MAD (168 atoms): 74 s on 16 vCPUs (AMD EPYC).", "r²SCAN+rVV10 relaxation of a slab, 5 runs (64 to 168 atoms): 70 to 552 s each on 16 vCPUs (AMD EPYC, Intel Xeon)."]}